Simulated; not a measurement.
{"formula": "Zr2Al4C5", "space_group": "R-3m", "property": "electron–phonon coupling and superconductivity", "method": {"name": "Harmonic phonons and their coupling to the electrons by linear response in r²SCAN, without spin–orbit coupling, and then the isotropic Eliashberg equations, with an assumed μ* of 0.13, the conventional value (arXiv:cond-mat/9604124), which we take at the phonons' root mean square energy", "program": "dft", "known_error": "In our tests on 39 superconductors it gave 0.3 to 5.5 times the measured transition temperature, and typically 1.3 times, on 20 its λ was typically 1.5 times the value inferred from experiment, and a few metals that hardly superconduct, or don't, got transitions of up to 12 K."}, "notes": ["The mesh of phonons stands for a supercell 13 Å wide. The electrons' smearing of 0.4 eV, with which the phonons were calculated, can hide a weak charge-density wave. For the sums over the Fermi surface, the phonons and their coupling were interpolated onto a much denser mesh.", "The anisotropic transition temperature is from equations that let the gap vary over the Fermi surface, and follow the density of states away from the Fermi level.", "A transition temperature of zero means that none was found down to 0.1 K.", "The remaining notes are on the crystal's structure and ground state.", "A measured crystal that otherwise matches it is reported with a distortion to a lower symmetry, which the calculated one lacks."], "caution": "Some of these results are doubtful; see the notes after them.", "values": {"electron_phonon_coupling_lambda": 0.29, "lambda_by_the_element_that_moves": {"Zr": 0.08, "Al": 0.09, "C": 0.12}, "three_lowest_branches_share_of_lambda_percent": 19, "most_strongly_coupled_share_of_the_zone_that_gives_half_of_lambda_percent": 14, "superconducting_temperature_K": 0.0, "superconducting_temperature_at_other_mu_star_K": {"0.10": 0.1, "0.16": 0}, "superconducting_temperature_anisotropic_K": 0.13, "sommerfeld_coefficient_with_phonon_enhancement_mJ_per_K2_per_mol_of_formula_units": 6.3, "states_of_both_spins_at_fermi_level_per_eV_per_atom": 0.19, "plasma_energy_eV": 2.3, "root_mean_square_fermi_speed_1e6_m_per_s": 0.36, "coupling_weighted_logarithmic_mean_phonon_energy_meV": 37, "coupling_weighted_root_mean_square_phonon_energy_meV": 52, "lambda_times_mean_square_phonon_energy_meV2": 770, "phonon_energy_below_which_half_of_lambda_lies_meV": 42, "highest_phonon_energy_meV": 100}, "structure": {"cell": {"a": 3.343, "c": 41.014}, "sites": [["Zr", "6c", 0, 0, 0.3665], ["Al", "6c", 0, 0, 0.0891], ["Al", "6c", 0, 0, 0.1891], ["C", "3a", 0, 0, 0], ["C", "6c", 0, 0, 0.1363], ["C", "6c", 0, 0, 0.2662]], "relaxed_in": "r²SCAN", "starting_structure": "a measured one from the Crystallography Open Database"}, "ground_state": {"method": "r²SCAN", "program": "dft", "energy_above_hull_meV_per_atom": 29, "magnetic_order": "none"}, "notes_on_the_results": {"notes": ["The density of states is averaged over much less than 0.1 eV, and a mean over that range differs from it.", "With an eighth of the points on the mesh for the Fermi surface, λ comes out 12% lower. The density of states on the mesh for the Fermi surface is 6% above the converged one, so λ is probably about as much too high. The figure that is given for the states at the Fermi level is the converged one, and not the mesh's. The phonons' own mesh wasn't refined. At q = (0, 0, 1.5) and q = (0.5, 0, 0.5) in the reciprocal axes of the cell that is given, where a distortion would double the primitive cell, the phonons are merely interpolated, so an instability there could be missed.", "The Fermi level lies on a narrow peak, where the density of states is 28% above its mean over about 0.2 eV either way. The smeared phonons don't feel that peak, and scattering would wash it out, so λ may be too high.", "The remaining notes are on the crystal's structure and ground state.", "The crystal's relaxation began in space group R3m with 11 atoms in the primitive cell, and ended within 0.03 Å of the higher symmetry of space group R-3m."]}, "run_times": {"this_property": ["r²SCAN single point, 2 runs (11 atoms): 6 s (100 k-points) and 14 s (675 k-points) on 4 vCPUs (AMD EPYC).", "r²SCAN relaxation (11 atoms, 361 k-points, 4 steps): 9 s on 16 vCPUs (AMD EPYC).", "r²SCAN DFPT electron–phonon coupling with its ground state, Boltzmann resistivity and Eliashberg equations (11 atoms, 128 k-points, 16-point q-mesh, 3,456-point fine k- and q-mesh): 46 min on 16 vCPUs (AMD EPYC).", "Together these used 12 vCPU-hours."]}}